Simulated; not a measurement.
{"step": "RuF5* → RuF4* + F*", "covered_by": "Si*, 12 in the cell, or 11.8 a nm²", "face": "Ru(0001)", "about": "Part of a network of reactions for the thermal atomic layer deposition of Ru on itself. The slab was cut from the crystal at rev-vdW-DF2's lattice (a = 2.711, c = 4.276 Å), and is 6.4 Å thick, with its lowest 50% of atoms held. In rev-vdW-DF2's tests of this slab with Cl, CO and an adatom, a finer k-mesh than the energies' moved an energy of adsorption by up to 0.01 eV (0.5%), a wider cell (where the site was the same) by 0.01 eV (0.6%), and more held layers by 0.07 eV (3.3%), where the percentages are of those energies' mean size.", "method": "Plane-wave PAW DFT in our DFT code. rev-vdW-DF2 made the structures and vibrations, from starts that learned potentials proposed, and r²SCAN+rVV10, optB88-vdW and RPBE are single points on those structures. optB88-vdW is close kin to rev-vdW-DF2, so their agreement shows little. RPBE has no dispersion, so it binds large fragments too weakly, to the slab and to each other. A star marks what is adsorbed. Energies are electronic, with no zero-point energy unless they say so. PET-MAD ran with D3 dispersion. The slab is Ru64, with its lowest 32 atoms held, in a cell of 1.02 nm² by 25 Å, with a dipole correction. Its k-mesh is 2×2 shifted for structures and 3×3 shifted for energies, which are extrapolated from a Gaussian smearing of 0.2 eV. Each energy had a search for lower electronic states. rev-vdW-DF2's also tested for a magnet, and the other methods have spin only where it found one. In a bond or a structure the slab's atoms are marked (s) and the layer's (l), and z is from the slab's highest atom under the layer alone. Atoms count as bonded within 1.22 times the sum of their covalent radii plus 0.1 Å, and hollows of different stacking aren't told apart. Wavenumbers are with the slab held still, so by the reduced mass the stretch of a bond to one of its atoms is too low, by up to about half where that atom is much the lighter. The layer is held still too, so the stretch of a heavy atom's bond to one of its light atoms can be several times too low. The layer serves as the surface. Its atoms stay near their places in the lowest arrangement found in which all touch the slab, and none of the slab's moves by over about 1.8 Å. Each energy is taken against that layer alone. Whatever the equation names is added to the whole layer. Whether such a layer would form, or last at a process's temperature, isn't tested here. Each reactant and product is at its lowest found, in a cell of its own with the whole layer. But RuF5* was sought by landing the free molecule, so a lower form may lie behind a barrier. A path may pass through such a form, and the values still count from the given one.", "the_layer_alone_in_rev-vdW-DF2": {"copies_by_their_bonds": {"Si to 3 Ru": 12}, "contacts_of_bonding_length_between_copies": {"Si–Si": 16}}, "search": "The learned potential PET-MAD began 18 scans and 40 guesses with the bonds half made, and refined the lowest. DFT tried 2 of its lowest paths, and a lower one may exist. Moves between sites are taken to be faster than the step.", "known_errors": ["Against 15 barriers of small molecules on Ru, Rh, Ir and NiAl, derived from measurements (three are those of functionals that match molecular beams, one of them RPBE), the mean absolute error was 0.41 eV (46% of the mean size) in rev-vdW-DF2, 0.50 (55%) in r²SCAN+rVV10, 0.35 (39%) in optB88-vdW and 0.16 (18%) in RPBE. On average rev-vdW-DF2 put the 7 from the gas 0.56 eV (77%) too low, the 5 splittings on the surface 0.29 eV (31%) too low and the 3 recombinations 0.28 eV (22%) too high. In rev-vdW-DF2, 29 differences between them of over 0.2 eV (0.87 on average) were 58% off, and 86% had the right sign. So rev-vdW-DF2 missed our pass mark (0.2 eV and 25%, with differences under 50% off and 85% right in sign). RPBE met it. Trends between faces are barely tested. No measured case had a halogen, a precursor or a large ligand, or was on Mo or a silicide.", "In all 26 whole reactions that were checked against tabulated enthalpies (of metal halides, carbonyls and RuO₄), all four methods put the way from the gaseous precursor to the film too far uphill, by a mean 1.6 to 1.9 eV a molecule (47% to 57% of the mean size). Their spread doesn't show this error, and how it's shared among the steps is unknown.", "That check is of clean faces. Among spectators only two values were checked, water's binding among O on Ru and CO's barrier to burning among O on Rh (with 0.44 of a layer, against the measured 0.5), and the mean absolute error was 0.18 eV (20% of the mean size) in rev-vdW-DF2, 0.33 (37%) in r²SCAN+rVV10, 0.18 (21%) in optB88-vdW and 0.27 (30%) in RPBE. These are too few for a pass.", "A lower arrangement may exist. A fragment that is no step's reactant has seldom had such a start.", "Of 161 random states and tops on covered faces, a search twice as long from another seed found one lower by over 0.1 eV for 29 (18%), by 1.12 eV at most, and only a higher one for 25. It found one for 1 of the 2 that had none.", "In 14 random cases with no spin in the narrower cells, VASP's r²SCAN+rVV10 gave the saddles' heights over their two ends within 0.008 eV of this program's on average (1.0% of their mean size), and 0.04 eV at worst."], "outcome": "The top is a saddle that was converged on DFT's forces, with a negative curvature along its mode. DFT relaxations from its two sides gave the structures before and after it. Those could stop at 0.05 eV/Å, so either may be a shelf and no true minimum. The Ru–F distance is already 2.56 Å in the minimum before this saddle, which is past what counts as a bond. ", "top_above_the_free_molecule_eV": {"covered": {"rev-vdW-DF2": -4.58, "r²SCAN+rVV10": -5.47, "optB88-vdW": -4.71, "RPBE": -3.68, "range": "1.79 eV, 39% of their mean size (0.89 eV without RPBE)", "signs": "agree"}, "clean": {"rev-vdW-DF2": -4.14, "r²SCAN+rVV10": -4.52, "optB88-vdW": -4.23, "RPBE": -2.56}}, "rise_of_the_top_from_the_clean_face_eV": {"rev-vdW-DF2": -0.44, "r²SCAN+rVV10": -0.95, "optB88-vdW": -0.48, "RPBE": -1.13, "range": "0.69 eV, 92% of their mean size (0.51 eV without RPBE)", "signs": "agree"}, "in_rev-vdW-DF2": {"apart": {}, "along_the_path": {"before": {"eV_against_the_top_on_the_structures_mesh": -0.22, "parting_Ru1–F2_Å": 2.56, "bonded": "F to 1 Si (×3)"}, "top": {"eV_against_the_top_on_the_structures_mesh": 0.0, "parting_Ru1–F2_Å": 2.61, "bonded": "Ru to 1 Si; F to 1 Si (×3)"}, "after": {"eV_against_the_top_on_the_structures_mesh": -3.85, "parting_Ru1–F2_Å": 4.29, "bonded": "Ru to 1 Ru and 3 Si; F to 1 Si (×4)"}}, "at_the_top": {"bonds_to_the_slab_Å": {"Ru1–Si(l)": [2.94], "F2–Si(l)": [1.62], "F4–Si(l)": [1.71], "F5–Si(l)": [1.71]}, "own_bonds_Å": {"Ru1–F3": 1.86, "Ru1–F4": 2.14, "Ru1–F5": 2.22, "Ru1–F6": 1.85}, "bader_charge_e": -2.31, "bader_charges_e": {"Ru1": 1.34, "F2": -0.88, "F3": -0.54, "F4": -0.86, "F5": -0.85, "F6": -0.52}, "work_function_eV": {"the_layer_alone": 5.14, "with_it": 6.05}, "moment_of_the_cell_μB": 2.23, "structure_Å": "Ru1 0.00 0.00 4.16; F2 -0.93 -2.11 2.94; F3 1.55 -0.53 5.04; F4 1.37 1.18 3.03; F5 -1.83 0.65 3.08; F6 -1.23 -0.83 5.27; Si(l) 0.99 0.60 1.47; Si(l) -0.68 -1.95 1.35; Si(l) -2.35 0.78 1.46"}}, "notes": ["RuF5* has no energy on this layer, as no state was found in which both stay whole.", "Past the top further bonds part, to give RuF3* + 2 F*, so the path doesn't end at the equation's products.", "The two faces' tops are bound in unlike ways, so their difference includes a change of path."], "run_times": ["a search for a fragment's layers with the learned potential PET-MAD (86 atoms): 1,168 s on 16 vCPUs (AMD EPYC).", "anneals by molecular dynamics, and relaxations with a learned potential, and not DFT (76 atoms): 113 s on one shared H100.", "relaxations with a learned potential, and not DFT (76 atoms): 2 s on one shared H100.", "rev-vdW-DF2 relaxation of a slab in our DFT code, 5 runs (76 atoms): 38 to 108 s each on 16 vCPUs (AMD EPYC, Intel Xeon).", "rev-vdW-DF2 single point on a slab in our DFT code, with a search for lower electronic states, 4 runs (76 to 82 atoms): 16 to 726 s each on 16 vCPUs (AMD EPYC, Intel Xeon).", "a search for a fragment's poses with the learned potential PET-MAD (82 atoms): 1,226 s on 16 vCPUs (Intel Xeon).", "a search for a step's saddles with the learned potential PET-MAD (82 atoms): 1,402 s on 16 vCPUs (AMD EPYC).", "rev-vdW-DF2 search for a saddle and its ends in our DFT code, with the learned potential PET-MAD choosing the steps, 3 runs (82 atoms): 908 to 15,418 s each on 16 vCPUs (Intel Xeon).", "r²SCAN+rVV10 single point on a slab in our DFT code, with a search for lower electronic states, 2 runs (76 to 82 atoms): 120 to 1,059 s each on 16 vCPUs (AMD EPYC, Intel Xeon).", "optB88-vdW single point on a slab in our DFT code, with a search for lower electronic states, 2 runs (76 to 82 atoms): 33 to 651 s each on 16 vCPUs (AMD EPYC, Intel Xeon).", "RPBE single point on a slab in our DFT code, with a search for lower electronic states, 2 runs (76 to 82 atoms): 46 to 1,385 s each on 16 vCPUs (AMD EPYC, Intel Xeon).", "rev-vdW-DF2 relaxation of a held top in our DFT code, with the learned potential PET-MAD choosing the steps (82 atoms): 515 s on 16 vCPUs (Intel Xeon).", "rev-vdW-DF2 force constants of an adsorbate by finite differences in our DFT code (82 atoms): 1,241 s on 16 vCPUs (Intel Xeon)."]}